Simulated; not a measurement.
{"formula": "PbSe", "space_group": "Cmcm", "property": "surface energy and band edges", "of": {"face": "(1 3 1)", "termination": "PbSe, with PbSe at 1.71 Å beneath it as cut"}, "method": {"name": "r²SCAN+rVV10 on a slab, with HSE06 for the band edges that are marked so", "program": "dft", "known_error": "In our tests on ten faces, ionisation energies were on average 0.4 eV off in HSE06 and 0.8 in r²SCAN, and up to 1.1 and 1.7 too low (MgO), and seven faces' affinities 0.3 and 0.4 eV off on average, and up to 0.9 and 1.2; the surface energy is untested."}, "notes": ["Layers, chains or molecules can stay where the learned potential left them, with forces under the limit, so the outer atoms' moves are unsure.", "The cut breaks 8.6 Pb–Se (3.08 Å) bonds per nm², for the two new faces together.", "The slab is bare and stoichiometric. A learned potential (PET-OMat) chose its cut and starting positions, from which r²SCAN+rVV10 relaxed it, with its middle held. A reconstruction may have been missed.", "The remaining notes are on the crystal's structure and ground state.", "A real form can lie above another if it is made at high pressure or temperature. DFT can also misrank two forms, as r²SCAN puts rutile above anatase, and hcp Co above bcc.", "Without spin–orbit coupling, the gap in r²SCAN+rVV10 of a compound of Pb, Bi or Po can be far wider than the real one, as it is in PbTe and Bi₂Te₃.", "With spin–orbit coupling a gap in r²SCAN+rVV10 is usually too narrow, so it needn't be nearer the real one than the gap without."], "caution": "Some of these results are doubtful; see the notes after them.", "values": {"surface_energy_J_per_m2": 0.4, "ionisation_energy_eV": 4.9, "electron_affinity_eV": 3.74, "ionisation_energy_hse06_eV": 4.99, "electron_affinity_hse06_eV": 3.66, "gap_at_face_eV": 1.16, "tensile_surface_stress_averaged_over_directions_N_per_m": 0.3, "outer_atoms_move_out_from_slab_middle_A": {"Se": 0.02, "Pb": -0.14}}, "measured": ["Measured on PbSe (Fm-3m): electron affinity 4.2 eV."], "structure": {"cell": {"a": 4.276, "b": 11.998, "c": 4.431}, "sites": [["Pb", "4c", 0, 0.1284, 0.25], ["Se", "4c", 0, 0.3624, 0.25]], "relaxed_in": "r²SCAN+rVV10", "starting_structure": "a calculated one from the Materials Project", "slab": {"atoms": 40, "thickness_A": 24.4, "surface_cell": {"a": 6.16, "b": 7.76, "gamma": 102.7}}}, "ground_state": {"method": "r²SCAN+rVV10", "program": "dft", "energy_above_hull_meV_per_atom": 35, "magnetic_order": "none"}, "notes_on_the_results": {"notes": ["The final run, on a finer mesh than the relaxation's, leaves forces of up to 0.13 eV/Å, so the moves are rough.", "The values leave out spin–orbit coupling, which takes the crystal's gap from 1.16 to 0.69 eV, and can move both band edges.", "The remaining notes are on the crystal's structure and ground state.", "The crystal lies 35 meV per atom above another structure of this formula, a measured one (COD 9011360) in space group Fm-3m."]}, "run_times": {"this_property": ["The learned potential PET-OMat, first guess at the structure, which DFT may not use (4 atoms): 10 s on 4 vCPUs (AMD EPYC).", "The learned potential PET-OMat, screening and relaxations of candidate slabs, 4 runs (at most 128 atoms): from 25 s (1 face) to 91 s (12 faces) on 16 vCPUs (AMD EPYC), summing to 3.4 min.", "r²SCAN+rVV10 relaxation in a fixed cell, 8 runs (cell with vacuum): from 12 s (16 atoms, 16 k-points, 5 steps) to 45 s (48 atoms, 6 k-points, 5 steps) on 16 vCPUs (AMD EPYC), summing to 3.4 min.", "r²SCAN+rVV10 single point, 7 runs (cell with vacuum): from 11 s (28 atoms, 12 k-points) to 53 s (48 atoms, 12 k-points) on 16 vCPUs (AMD EPYC), summing to 2.6 min.", "r²SCAN+rVV10 single point, 9 runs: from 5 s (4 atoms, 150 k-points) to 26 s (32 atoms, 4 k-points, cell with vacuum) on 4 vCPUs (AMD EPYC), summing to 2.0 min.", "r²SCAN+rVV10 single point with band energies, 4 runs (cell with vacuum): from 25 s (24 atoms, 25 k-points, bands at 32 k-points) to 1.7 min (48 atoms, 12 k-points, bands at 20 k-points) on 16 vCPUs (AMD EPYC), summing to 3.5 min.", "r²SCAN+rVV10 single point with band energies, 2 runs (4 atoms, bands at 1 k-point): 3 s (144 k-points) and 3 s (75 k-points) on 4 vCPUs (AMD EPYC).", "HSE06 single point with band energies (4 atoms, 144 k-points, bands at 8 k-points): 12 s on 16 vCPUs (AMD EPYC).", "HSE06 single point, 4 runs (cell with vacuum): from 1.8 min (16 atoms, 9 k-points) to 8.3 min (32 atoms, 4 k-points) on 16 vCPUs (AMD EPYC), summing to 21 min.", "Together these used 9.2 vCPU-hours.", "These runs were for 4 cuts of its faces together."]}}